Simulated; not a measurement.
{"formula": "DyPd2Sn", "space_group": "Fm-3m", "property": "electron–phonon coupling and superconductivity", "method": {"name": "Harmonic phonons and their coupling to the electrons by linear response in r²SCAN, without spin–orbit coupling, and then the isotropic Eliashberg equations, with an assumed μ* of 0.13, the conventional value (arXiv:cond-mat/9604124), which we take at the phonons' root mean square energy", "program": "our DFT code", "known_error": "In our tests on 39 superconductors it gave 0.3 to 5.5 times the measured transition temperature, and typically 1.3 times, on 20 its λ was typically 1.5 times the value inferred from experiment, and a few metals that hardly superconduct, or don't, got transitions of up to 12 K, but no crystal in those tests has 4f moments."}, "notes": ["The mesh of phonons stands for a supercell 14 Å wide. The electrons' smearing of 0.4 eV, with which the phonons were calculated, can hide a weak charge-density wave. For the sums over the Fermi surface, the phonons and their coupling were interpolated onto a much denser mesh.", "Our own script gets the gap at 0 K, which is Δ and not 2Δ, from the isotropic transition by Mitrović's fit, the coherence length from that gap, and the penetration depth from λ and the plasma energy, as means over directions for a crystal without defects.", "The remaining notes are on the crystal's structure and ground state.", "A real form can lie above another if it is made at high pressure or temperature. DFT can also misrank two forms, as r²SCAN puts rutile above anatase, and hcp Co above bcc.", "Dy is calculated as trivalent, with its 4f electrons held in the core, so their moment and levels are left out. Its PAW file is pslibrary's, regenerated with an added f projector that was set by agreement with VASP.", "The ground state's values with spin–orbit coupling are our DFT code's without it, plus the changes that VASP finds in r²SCAN, since our DFT code can't add it with our PAW files that hold 4f electrons in the core."], "caution": "The crystal's structure or ground state is in some doubt; see the notes after the results.", "values": {"electron_phonon_coupling_lambda": 1.54, "lambda_by_the_element_that_moves": {"Dy": 0.34, "Pd": 1.07, "Sn": 0.13}, "three_lowest_branches_share_of_lambda_percent": 82, "most_strongly_coupled_share_of_the_zone_that_gives_half_of_lambda_percent": 30, "superconducting_temperature_without_4f_moments_K": 5.7, "superconducting_temperature_at_other_mu_star_without_4f_moments_K": {"0.10": 6.4, "0.16": 5.0}, "superconducting_temperature_anisotropic_without_4f_moments_K": 5.8, "superconducting_temperature_by_mcmillans_formula_without_4f_moments_K": 5.4, "superconducting_temperature_by_allen_and_dynes_formula_without_4f_moments_K": 6.1, "superconducting_gap_without_4f_moments_meV": 1.1, "gap_spread_without_4f_moments_percent": 47, "london_penetration_depth_without_4f_moments_nm": 70, "coherence_length_without_4f_moments_nm": 44, "sommerfeld_coefficient_with_phonon_enhancement_mJ_per_K2_per_mol_of_formula_units": 11, "states_of_both_spins_at_fermi_level_per_eV_per_atom": 0.46, "plasma_energy_eV": 4.5, "root_mean_square_fermi_speed_1e6_m_per_s": 0.57, "coupling_weighted_logarithmic_mean_phonon_energy_meV": 4.3, "coupling_weighted_root_mean_square_phonon_energy_meV": 6.1, "lambda_times_mean_square_phonon_energy_meV2": 58, "phonon_energy_below_which_half_of_lambda_lies_meV": 3.7, "highest_phonon_energy_meV": 19}, "structure": {"cell": {"a": 6.735}, "sites": [["Dy", "4a", 0, 0, 0], ["Pd", "8c", 0.25, 0.25, 0.25], ["Sn", "4b", 0.5, 0.5, 0.5]], "relaxed_in": "r²SCAN", "starting_structure": "a measured one from the Crystallography Open Database"}, "ground_state": {"method": "r²SCAN", "program": "our DFT code", "energy_above_hull_meV_per_atom": 15, "magnetic_order_without_4f_moments": "none"}, "notes_on_the_results": {"notes": ["Phonons under 3.7 meV give half of λ. Phonons this soft may be real, or too soft. In our test, r²SCAN gave Cd such phonons, and over twice its measured λ.", "The anisotropic transition temperature is from equations that let the gap vary over the Fermi surface, and follow the density of states away from the Fermi level. At a quarter of that temperature, the middle 90% of the states at the Fermi level have gaps of 0.68 to 1.18 meV, a spread of 47% of their mean.", "With an eighth of the points on the mesh for the Fermi surface, λ comes out within 1%, and the transition within 0.1 K. The full mesh's density of states is within 3% of the converged one. There were 2 runs, in which the phonons' mesh, the k-points and the Fermi surface's mesh stood for supercells of the following widths. At 12, 35 and 117 Å, the softest phonons depended much on their interpolation, and λ was 1.49. The run at 14, 43 and 114 Å gave this result. Since another run had very soft or imaginary phonons, the crystal may be nearly unstable, and the result is rougher than usual. At q = (0.5, 0.5, 0.5) in the reciprocal axes of the cell that is given, where a distortion would double the primitive cell, the phonons are merely interpolated, so an instability there could be missed.", "Its λ is over 1.3, and one so large is often overstated. In our test, three compounds with one got about two to four times the λ that measurements give. The 4f moments of Dy, which would break the pairs and could remove any transition, are left out.", "The remaining notes are on the crystal's structure and ground state.", "The crystal lies 15 meV per atom above another structure of this formula, one from OQMD in space group P6_3/mmc."]}, "run_times": {"this_property": ["Our DFT code, r²SCAN single point (4 atoms, 5×5×5 k-mesh): 4 s on 4 vCPUs (Intel Xeon).", "Our DFT code, r²SCAN relaxation, 2 runs (4 atoms): 11 s (8×8×8 k-mesh, 3 steps) and 11 s (14×14×14 k-mesh, 2 steps) on 4 vCPUs (Intel Xeon).", "Our DFT code, r²SCAN DFPT electron–phonon coupling with its ground state, Boltzmann resistivity and Eliashberg equations, 2 runs (4 atoms): 3.8 min (9×9×9 k-mesh, 3×3×3 q-mesh, 24×24×24 fine k- and q-mesh) and 9.9 min (432 k-points, 16-point q-mesh, 16,000-point fine k- and q-mesh) on 16 vCPUs (Intel Xeon).", "Together these used 3.7 vCPU-hours."]}}